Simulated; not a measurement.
{"formula": "Ba2SiS4", "space_group": "Ama2", "property": "effective masses", "method": {"name": "r²SCAN+rVV10 without spin–orbit coupling or phonons, as the bare bands' conductivity masses, averaged over each edge's carriers at 300 K", "program": "The DFT code and BoltzTraP2 26.3.1", "known_error": "In our tests against HSE06 with spin–orbit coupling, r²SCAN's mean masses were 8% off for the electrons of 12 semiconductors and 13% off for the holes of nine, which were mostly too light."}, "notes": ["A carrier's mass is the harmonic mean over directions.", "The distance to the next band is the least at one k-point, among the states within 0.1 eV of the edge.", "Coordinates of k are in the reciprocal axes of the conventional cell.", "The remaining notes are on the crystal's structure and ground state.", "The gap in r²SCAN+rVV10 is typically 20 to 30% too narrow, by our tests."], "caution": "The crystal's structure or ground state is in some doubt; see the notes after the results.", "values": {"electron_mass_mₑ": 0.99, "electron_masses_by_direction_mₑ": {"along a": 0.91, "along b": 0.97, "along c": 1.1}, "electron_density_of_states_mass_mₑ": 1.5, "effective_density_of_conduction_states_at_300_K_per_cm3": 4.6e+19, "conduction_bottom_at": "near k = (0.33, 0, 0)", "distance_to_the_next_conduction_band_eV": 0.0, "hole_mass_mₑ": 1.8, "hole_masses_by_direction_mₑ": {"along c": 1.5, "along b": 1.8, "along a": 2.2}, "hole_density_of_states_mass_mₑ": 2.5, "effective_density_of_valence_states_at_300_K_per_cm3": 9.9e+19, "valence_top_at": "zone-boundary point k = (0.5, 0.5, 0.5)", "distance_to_the_next_valence_band_eV": 0.07}, "structure": {"cell": {"a": 10.071, "b": 10.545, "c": 7.379}, "sites": [["Ba", "4a", 0, 0, 0], ["Ba", "4b", 0.25, 0.1798, 0.4483], ["Si", "4b", 0.25, 0.2804, 0.9633], ["S", "4b", 0.25, 0.0994, 0.8344], ["S", "4b", 0.25, 0.4167, 0.7469], ["S", "8c", 0.0751, 0.2939, 0.1256]], "relaxed_in": "r²SCAN+rVV10", "starting_structure": "a calculated one from the Open Quantum Materials Database"}, "ground_state": {"method": "r²SCAN+rVV10", "program": "dft", "energy_above_hull_meV_per_atom": 71, "magnetic_order": "none"}, "notes_on_the_results": {"notes": ["The remaining notes are on the crystal's structure and ground state.", "The crystal lies 71 meV per atom above another structure of this formula, one built by analogy with a form of Sr₂SiS₄, in space group P2_1/m.", "Another structure of this formula, one from the Materials Project in space group Pnma, lies 67 meV per atom below the crystal."]}, "run_times": {"this_property": ["r²SCAN+rVV10 single point with band energies, 6 runs (14 atoms, 32 k-points): from 14 s (bands at 250 k-points) to 64 s (bands at 320 k-points) on 16 vCPUs, summing to 3.0 min.", "BoltzTraP2, band interpolation and Boltzmann transport (14 atoms, 8 bands, 529 irreducible k-points): 13 s on 4 vCPUs (AMD EPYC).", "Together these used 49 vCPU-minutes."]}}